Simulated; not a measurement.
{"formula": "PrZr3F15", "space_group": "R3m", "property": "orbital make-up of the electronic states", "method": {"name": "r²SCAN, with Löwdin's projections of the states", "program": "our DFT code", "known_error": "In our tests on 61 crystals, our DFT code and VASP agreed within 0.05 eV on a centre and 1 point on a share nine times in ten, but another choice of orbitals often changes a share by 10 to 60% of itself, and typically moves a centre by 0.1 eV, or by 0.3 for an early metal's d and 0.7 for a metal's p."}, "notes": ["Our DFT code projects the states on free atoms' orbitals, made orthogonal by Löwdin's method, and our own script averages over energy, so counts and shares are approximate.", "A shell's centre is the mean energy of the middle 80% of its filled states, over all its element's atoms, and its marks are the means around their 10% and 90% points. Its count includes its share of the bonds, so a formally empty shell has one too.", "What a shell has below the lowest energy that is counted, as in the 2s bands of N, O and F, is left out, so its count can be short.", "Energies are from the valence-band top, and states are counted down to −12 eV. A shell may have gaps between its marks, so its centre is a mean and needn't be a level. Weight in a distant band can pull a mark far out, and the centre too.", "The shares of the highest filled and the lowest empty state are means over any states that are degenerate with them. Those within 0.3 eV can differ, since a flatter band nearby can outweigh that state.", "The rest of the states lies in shells that aren't named, such as most elements' outer s, or in no orbital, as between the atoms. Most metals' empty p shells aren't projected on, so their neighbours' counts and shares take in part of that weight.", "The d shell of Pr is wide enough to take in part of the neighbours' states, so its weight in the filled states can be too high.", "The remaining notes are on the crystal's structure and ground state.", "Pr is calculated as trivalent, with its 4f electrons held in the core, so their moment and levels are left out. Its PAW file is pslibrary's, regenerated with an added f projector that was set by agreement with VASP.", "Pr's filled 4f level can really lie above the anions' bands, and narrow the gap greatly.", "The gap in r²SCAN is usually too narrow, unless a real 4f level lies inside it."], "values": {"filled_shells": {"Pr 5d": {"electrons_per_atom": 0.9, "centre_eV": -2.86, "lower_mark_eV": -3.7, "upper_mark_eV": -1.6}, "Zr 4d": {"electrons_per_atom": 1.4, "centre_eV": -2.94, "lower_mark_eV": -3.8, "upper_mark_eV": -1.7}, "F 2p": {"electrons_per_atom": 5.5, "centre_eV": -1.77, "lower_mark_eV": -3.3, "upper_mark_eV": -0.5}}, "shares_within_0.3_eV_of_the_valence_band_top_percent": {"F 2p": 99, "Zr 4d": 1}, "shares_within_0.3_eV_of_the_conduction_band_bottom_percent": {"Zr 4d": 83, "F 2p": 12, "Pr 5d": 2, "the rest": 3}, "shares_of_the_highest_filled_state_percent": {"F 2p": 100}, "shares_of_the_lowest_empty_state_percent": {"Zr 4d": 85, "F 2p": 11, "Pr 5d": 2, "the rest": 3}}, "structure": {"cell": {"a": 12.355, "c": 6.183}, "sites": [["Pr", "3a", 0, 0, 0.0016], ["Zr", "9b", 0.1439, 0.8561, 0.496], ["F", "9b", 0.0741, 0.9259, 0.2868], ["F", "9b", 0.0794, 0.9206, 0.7359], ["F", "9b", 0.2197, 0.7803, 0.6797], ["F", "18c", 0.0803, 0.3748, 0.2725]], "relaxed_in": "r²SCAN", "starting_structure": "a measured one from the Crystallography Open Database"}, "ground_state": {"method": "r²SCAN", "program": "our DFT code", "energy_above_hull_meV_per_atom": 16, "magnetic_order_without_4f_moments": "none"}, "run_times": {"this_property": ["Our DFT code, r²SCAN single point with density of states (19 atoms, 5×5×5 k-mesh, 11×11×11 k-mesh for the density of states): 55 s on 16 vCPUs (AMD EPYC)."]}}